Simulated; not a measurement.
{"material": "amorphous SiO₂/largely crystalline HfO₂ with an oxide layer of 75% C and 25% Al", "family": "dipole layers between amorphous silica and largely crystalline hafnia", "design": {"dopant": "C", "codopant": "Al", "share": 25}, "added_cations_1e14_per_cm2": {"Al": 1.81, "C": 5.44}, "method": "Learned potentials made this structure. NEP89 quenched the two films, and PET-MAD relaxed them, and then, with every mass set to 25 u, melted the middle of the stack at 5000 K, held it at 3200 K for 4.5 ps, cooled it to 1400 K in 9 ps and then to 100 K, and relaxed it. r²SCAN at 500 eV (PAW, Γ point, dipole correction) then relaxed it for up to 12 steps, towards 0.12 eV/Å. Atoms tagged 0 stayed where the potentials put them, and those tagged 2 moved as one body. The undoped stacks' and crystalline oxides' values were calculated beforehand in the DFT code, with the same PAW files. A threshold shift is the vacuum step of a blank, which is the same stack with a layer of HfO₂, less this stack's. In trials with C alone, no chain of bonds joined the silica to the hafnia in 12 of 16 cells. The shift of such a cell is that of two separate faces with the oxide between them, and not of a bonded gate stack. About half of the carbon was free CO₂.", "check_against_measurements": "This method missed its check: for six elements, differences between mean shifts were 0.32 V off, where 0.25 was allowed and predicting no change gives 0.44. That supports a large change's direction, and not its size. The other quantities are unchecked. Measured with Al alone, in other stacks: +40 mV for each 10¹⁴/cm² (Suarez-Segovia et al., IEEE Electron Device Letters), and +0.12 V for 0.56 nm of its oxide (Zheng et al., IEEE Transactions on Electron Devices, 2022). No measured shift was compared for C.", "limits": "There is no silicon channel, gate metal or fixed charge, and the layer was put at the interface by hand. The potentials have no explicit long-range electrostatics. PET-MAD's energies favour large dipoles more than r²SCAN's do, so it probably exaggerates differences between layers. The slab's free faces can set its gap. The melt's height is fixed by an assumed volume for each oxide, which the added thickness mostly repeats.", "note": "This is one small glass. Its step scatters from glass to glass by 0.6 to 1.2 V, depending on the layer, so only the mean of many is a prediction. A state's shares are as the DFT code divides it among the atoms, and another division would give other shares.", "zero_of_the_shifts": "The blank only adds HfO₂ to HfO₂, which should shift nothing, yet its vacuum step lies 0.26 ± 0.05 V from that of the stack with no layer, for an unknown cause. So the zero of these shifts is unsure by about that much, and those from the blank were mostly more negative than the measured ones.", "threshold_shift_of_all_cells_V": {"mean": -0.354, "standard_error": 0.119, "cells": 121, "mean_from_the_stack_with_no_layer": -0.088}, "r2SCAN": {"vacuum_step_hafnia_less_silica_eV": -2.865, "slab_gap_eV": 3.371, "highest_filled_state_shares": {"O": 0.95, "Si": 0.03, "Hf": 0.0, "Al": 0.01, "C": 0.0}, "lowest_empty_state_shares": {"O": 0.39, "Si": 0.0, "Hf": 0.61, "Al": 0.0, "C": 0.0}, "threshold_shift_V": 1.526, "largest_force_left_eV_per_angstrom": 0.099, "dopants": {"Al": {"effective_coordination_number": 3.74, "oxygen_bond_angstrom": 1.747, "share_of_its_oxygens_on_Si": 0.25, "share_of_its_oxygens_on_Hf": 0.62}, "C": {"effective_coordination_number": 2.45, "oxygen_bond_angstrom": 1.219, "share_of_its_oxygens_on_Si": 0.0, "share_of_its_oxygens_on_Hf": 0.53}}, "Si_O_Si_bridges": 47, "oxygens_on_one_Si": 2, "O_O_bonds": 0}, "structure_from_the_learned_potentials": {"cell_angstrom": [10.5, 10.5, 30.0], "elements": "O Si O O O O Si O O O Si O O O Si O O Si O Si O Si O O O Si O Si Si O Si Si O O O O Si O O O O O Si O O O O O Si Si Si Si O O O O O O O O Si O O Si Si Si O O Si O Si O Hf O O O Hf Hf Hf O O O Hf Hf O O O Hf Hf O O Hf O O O O Hf O O Hf Hf Hf O O O O O O Hf O Hf O O O O O Hf O Hf Hf O Hf O Hf O O O O O O Hf O Hf O O O O O Hf Hf O O O O O O O O O Al C C C O O O O O O C O Al C O C O O", "tags": "10101111011001011011101010001011110111000010000100101010010000010110110022222221112212211212111112211222112221112121212121212121221122121211121111111111111111111111111", "positions_angstrom": [[6.685, 2.11, 13.209], [9.276, 6.598, 8.801], [1.485, 10.163, 10.355], [2.996, 5.014, 5.084], [7.466, 2.931, 10.805], [8.3, 8.553, 11.21], [9.721, 5.005, 12.264], [10.192, 10.095, 12.412], [1.563, 6.036, 6.815], [8.341, 6.238, 10.061], [0.914, 0.392, 11.698], [9.256, 2.443, 7.369], [2.486, 1.594, 8.808], [7.629, 10.232, 13.055], [8.118, 1.306, 7.258], [8.731, 0.582, 10.687], [3.685, 5.811, 11.983], [5.619, 5.34, 8.355], [3.597, 1.035, 11.132], [2.854, 0.379, 9.835], [8.68, 3.894, 12.965], [3.418, 9.474, 7.338], [3.48, 1.906, 13.89], [8.483, 7.932, 8.283], [4.902, 10.476, 13.142], [4.455, 5.193, 5.787], [5.246, 6.572, 5.425], [1.819, 4.564, 6.152], [6.304, 0.606, 12.675], [4.248, 5.209, 7.445], [3.508, 0.778, 12.779], [0.751, 3.386, 10.321], [2.552, 4.288, 13.762], [9.991, 4.296, 10.816], [0.328, 7.123, 8.748], [6.242, 6.917, 11.63], [8.697, 9.955, 11.852], [2.096, 4.064, 10.955], [0.644, 3.569, 8.656], [4.739, 2.2, 7.501], [10.146, 8.079, 6.373], [4.772, 8.794, 6.762], [7.848, 7.032, 11.388], [6.522, 4.073, 7.836], [7.016, 1.912, 6.224], [3.622, 9.763, 8.941], [6.17, 6.789, 7.883], [6.225, 0.659, 11.038], [5.922, 2.996, 6.745], [5.887, 7.631, 6.51], [7.417, 1.414, 10.247], [8.675, 8.676, 6.857], [2.034, 0.108, 12.849], [8.685, 10.321, 6.906], [0.652, 1.934, 11.132], [0.257, 4.085, 6.048], [2.465, 3.141, 6.673], [0.734, 5.525, 12.64], [2.119, 8.528, 7.191], [7.323, 1.287, 8.672], [10.026, 3.853, 7.502], [3.101, 0.407, 6.605], [5.366, 3.873, 5.485], [5.236, 5.616, 11.496], [0.922, 7.451, 7.254], [7.235, 3.392, 12.364], [6.034, 4.484, 12.355], [9.201, 5.213, 7.902], [2.292, 4.937, 12.344], [5.266, 5.242, 9.91], [3.167, 1.871, 7.353], [7.318, 8.254, 6.019], [9.758, 2.414, 23.386], [8.403, 9.417, 24.847], [3.152, 5.913, 24.857], [8.402, 5.913, 24.848], [9.77, 5.912, 23.38], [7.101, 4.161, 24.486], [9.77, 9.415, 23.378], [9.64, 5.903, 21.282], [6.82, 7.576, 17.672], [4.189, 2.419, 21.253], [1.856, 7.663, 24.487], [7.108, 7.664, 24.478], [6.523, 3.807, 20.383], [8.344, 0.677, 22.896], [5.953, 2.416, 24.915], [0.126, 2.273, 19.513], [8.75, 7.673, 20.578], [3.094, 4.156, 22.906], [9.965, 10.298, 16.598], [1.848, 0.665, 24.494], [1.253, 0.482, 19.587], [4.05, 9.534, 21.148], [7.394, 6.165, 20.208], [9.702, 8.089, 18.918], [5.421, 9.61, 19.426], [0.7, 2.414, 24.916], [5.623, 4.161, 23.102], [5.359, 2.436, 19.493], [2.87, 4.279, 20.764], [4.518, 5.914, 23.384], [0.374, 4.161, 23.103], [5.962, 5.919, 24.906], [6.742, 7.99, 15.395], [9.339, 2.391, 21.195], [3.107, 7.666, 22.902], [5.622, 0.668, 23.102], [4.506, 2.415, 23.393], [9.08, 3.692, 18.979], [2.851, 0.851, 20.783], [1.969, 5.991, 20.525], [5.964, 9.412, 24.908], [0.572, 2.123, 14.507], [5.633, 7.665, 23.09], [9.283, 0.718, 19.108], [7.101, 0.666, 24.485], [2.322, 3.22, 16.394], [4.518, 9.415, 23.386], [0.127, 9.701, 18.293], [3.144, 2.416, 24.875], [3.278, 7.461, 20.771], [8.345, 4.155, 22.898], [8.387, 4.377, 20.777], [0.711, 5.917, 24.91], [4.948, 7.566, 19.624], [3.152, 9.417, 24.858], [1.628, 2.623, 20.891], [0.374, 0.668, 23.103], [3.093, 0.677, 22.907], [5.686, 5.626, 19.295], [4.409, 5.762, 21.272], [1.85, 4.161, 24.493], [8.395, 2.416, 24.866], [6.385, 10.378, 17.717], [0.385, 7.664, 23.093], [4.19, 4.118, 19.228], [8.358, 7.666, 22.893], [8.253, 0.393, 20.791], [9.676, 1.558, 15.697], [2.34, 8.487, 19.2], [0.71, 9.411, 24.909], [4.018, 9.104, 17.813], [7.234, 9.081, 20.291], [4.073, 6.114, 17.391], [6.628, 4.761, 17.815], [9.602, 9.435, 21.316], [8.796, 6.333, 12.495], [7.54, 0.834, 16.089], [7.893, 3.608, 17.59], [6.921, 0.884, 17.154], [6.803, 7.79, 16.524], [1.537, 3.003, 17.346], [6.75, 2.084, 17.794], [9.134, 6.339, 15.969], [1.581, 3.577, 18.494], [0.58, 2.09, 17.303], [0.902, 5.969, 16.26], [4.073, 0.848, 19.196], [3.904, 6.413, 16.273], [6.389, 0.907, 20.329], [2.177, 2.818, 14.559], [10.268, 6.151, 16.105], [3.762, 6.731, 15.181], [2.793, 8.952, 18.044], [1.889, 9.267, 17.21], [8.849, 3.224, 16.246]]}, "structure_after_r2SCAN": {"cell_angstrom": [10.5, 10.5, 30.0], "elements": "O Si O O O O Si O O O Si O O O Si O O Si O Si O Si O O O Si O Si Si O Si Si O O O O Si O O O O O Si O O O O O Si Si Si Si O O O O O O O O Si O O Si Si Si O O Si O Si O Hf O O O Hf Hf Hf O O O Hf Hf O O O Hf Hf O O Hf O O O O Hf O O Hf Hf Hf O O O O O O Hf O Hf O O O O O Hf O Hf Hf O Hf O Hf O O O O O O Hf O Hf O O O O O Hf Hf O O O O O O O O O Al C C C O O O O O O C O Al C O C O O", "tags": "10101111011001011011101010001011110111000010000100101010010000010110110022222221112212211212111112211222112221112121212121212121221122121211121111111111111111111111111", "positions_angstrom": [[6.716, 2.182, 13.186], [9.276, 6.598, 8.801], [1.506, 10.21, 10.42], [2.996, 5.014, 5.084], [7.494, 2.979, 10.783], [8.462, 8.605, 11.271], [9.774, 5.051, 12.261], [10.252, 10.278, 12.5], [1.563, 6.036, 6.815], [8.386, 6.276, 10.097], [0.998, 0.501, 11.751], [9.256, 2.443, 7.369], [2.486, 1.594, 8.808], [7.699, 10.311, 13.055], [8.118, 1.306, 7.258], [8.792, 0.643, 10.688], [3.738, 5.987, 11.872], [5.619, 5.34, 8.355], [3.682, 1.018, 11.077], [2.866, 0.381, 9.822], [8.726, 3.926, 12.943], [3.418, 9.474, 7.338], [3.704, 2.089, 13.672], [8.483, 7.932, 8.283], [4.982, 10.5, 13.148], [4.455, 5.193, 5.787], [5.246, 6.572, 5.425], [1.819, 4.564, 6.152], [6.372, 0.665, 12.676], [4.248, 5.209, 7.445], [3.626, 0.828, 12.715], [0.805, 3.451, 10.31], [2.76, 4.532, 13.689], [10.043, 4.349, 10.816], [0.328, 7.123, 8.748], [6.317, 7.017, 11.627], [8.789, 10.042, 11.877], [2.151, 4.173, 10.909], [0.644, 3.569, 8.656], [4.739, 2.2, 7.501], [10.146, 8.079, 6.373], [4.772, 8.794, 6.762], [7.929, 7.102, 11.411], [6.522, 4.073, 7.836], [7.016, 1.912, 6.224], [3.622, 9.763, 8.941], [6.17, 6.789, 7.883], [6.287, 0.695, 11.046], [5.922, 2.996, 6.745], [5.887, 7.631, 6.51], [7.462, 1.454, 10.237], [8.675, 8.676, 6.857], [2.14, 0.21, 12.886], [8.685, 10.321, 6.906], [0.749, 2.025, 11.159], [0.257, 4.085, 6.048], [2.465, 3.141, 6.673], [0.79, 5.582, 12.626], [2.119, 8.528, 7.191], [7.323, 1.287, 8.672], [10.026, 3.853, 7.502], [3.101, 0.407, 6.605], [5.366, 3.873, 5.485], [5.304, 5.724, 11.472], [0.922, 7.451, 7.254], [7.265, 3.461, 12.333], [6.086, 4.579, 12.343], [9.201, 5.213, 7.902], [2.37, 5.094, 12.259], [5.328, 5.276, 9.917], [3.167, 1.871, 7.353], [7.318, 8.254, 6.019], [10.112, 2.643, 23.138], [8.757, 9.647, 24.599], [3.506, 6.143, 24.609], [8.756, 6.143, 24.6], [10.125, 6.142, 23.132], [7.455, 4.391, 24.238], [10.124, 9.644, 23.13], [10.0, 6.136, 21.038], [7.202, 7.959, 17.363], [4.556, 2.656, 21.007], [2.21, 7.893, 24.239], [7.462, 7.894, 24.23], [6.878, 4.044, 20.116], [8.698, 0.907, 22.648], [6.307, 2.645, 24.667], [0.473, 2.497, 19.3], [9.117, 7.898, 20.314], [3.448, 4.386, 22.658], [10.262, 10.498, 16.372], [2.202, 0.895, 24.246], [1.599, 0.709, 19.372], [4.421, 9.76, 20.9], [7.751, 6.401, 19.977], [10.082, 8.306, 18.67], [5.785, 9.84, 19.164], [1.054, 2.643, 24.668], [5.977, 4.391, 22.854], [5.72, 2.653, 19.241], [3.243, 4.504, 20.498], [4.872, 6.144, 23.136], [0.729, 4.391, 22.855], [6.317, 6.148, 24.658], [7.207, 8.261, 15.061], [9.695, 2.619, 20.967], [3.461, 7.896, 22.654], [5.976, 0.897, 22.854], [4.86, 2.645, 23.145], [9.45, 3.941, 18.757], [3.209, 1.084, 20.537], [2.347, 6.218, 20.26], [6.318, 9.642, 24.66], [0.86, 2.334, 14.283], [5.987, 7.895, 22.842], [9.631, 0.948, 18.879], [7.455, 0.896, 24.237], [2.661, 3.387, 16.195], [4.872, 9.645, 23.138], [0.471, 9.94, 18.042], [3.498, 2.646, 24.627], [3.645, 7.69, 20.507], [8.699, 4.384, 22.65], [8.732, 4.617, 20.532], [1.065, 6.147, 24.662], [5.313, 7.792, 19.362], [3.506, 9.646, 24.61], [1.997, 2.852, 20.666], [0.728, 0.898, 22.855], [3.447, 0.907, 22.659], [6.052, 5.859, 19.036], [4.769, 5.992, 21.024], [2.204, 4.39, 24.245], [8.749, 2.645, 24.618], [6.692, 10.71, 17.483], [0.739, 7.894, 22.845], [4.563, 4.344, 18.96], [8.712, 7.896, 22.645], [8.602, 0.612, 20.547], [9.991, 1.778, 15.473], [2.722, 8.73, 18.943], [1.064, 9.641, 24.661], [4.388, 9.356, 17.549], [7.606, 9.316, 20.011], [4.479, 6.34, 17.079], [7.053, 5.091, 17.565], [9.956, 9.658, 21.074], [8.845, 6.369, 12.525], [7.861, 1.127, 15.851], [8.288, 3.912, 17.347], [7.252, 1.2, 16.92], [7.218, 8.115, 16.202], [1.874, 3.188, 17.141], [7.125, 2.397, 17.565], [9.591, 6.569, 15.912], [1.933, 3.777, 18.284], [0.906, 2.288, 17.104], [1.36, 6.269, 16.295], [4.414, 1.088, 18.952], [4.315, 6.678, 15.97], [6.737, 1.133, 20.098], [2.457, 3.014, 14.383], [10.727, 6.42, 16.096], [4.158, 7.029, 14.887], [3.163, 9.211, 17.786], [2.255, 9.549, 16.965], [9.256, 3.473, 16.039]]}, "run_times": ["melt and quench of 2 cells with the learned potential PET-MAD, 64 runs (167 atoms): 2,160 to 5,905 s each on 4 vCPUs (AMD EPYC, Intel Xeon).", "r²SCAN relaxation, 125 runs (167 atoms): 148 to 845 s each on 16 vCPUs (AMD EPYC, Intel Xeon).", "HSE06 single point, 4 runs (167 atoms): 375 to 515 s each on 16 vCPUs (AMD EPYC)."]}